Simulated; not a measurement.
{"formula": "Ni2FeAsO6", "space_group": "R3", "property": "relaxed structure and formation energy", "method": {"name": "r²SCAN+U (U = 2.4 eV on Ni and 2.5 eV on Fe)", "program": "dft", "known_error": "On oxides and halides with a U in our tests, it missed measured formation enthalpies by 0.03 eV per atom and volumes by 1% on average. Its competing phases and elements may have used any of our builds. Put on one zero, their energies agreed within 0.13 meV per atom in nine of ten, but about one magnetic run in fifty ended in another state."}, "notes": ["A learned potential took the relaxation's first steps, and DFT finished it. No distortion of lower symmetry was looked for, except any that an order of spins or orbitals brings, so the crystal may be unstable against one.", "The hull is built from a list of measured and predicted phases of these elements, in the same method. Most of those were relaxed by a learned potential and then loosely by DFT, which in a few left the potential's cell as it was.", "The energies of the metals with a U, and of O₂, F₂ and Cl₂, each have a shift that is fitted to measured formation enthalpies.", "A label such as Ni1 counts that element's sites, in the structure's order.", "The formation energy is relative to Ni's fitted energy, Fe's fitted energy, black As (not its usual form) and O₂'s fitted energy.", "Our list of phases has no other structure of this formula, so none was compared.", "Its gap is called direct or indirect in the zone of the magnetic cell, which is twice as large as the crystal's primitive cell and folds its bands.", "In our tests on oxides, the gap in r²SCAN with a U missed measured ones by 0.5 eV on average, and was about as often too wide as too narrow.", "r²SCAN+U can choose the wrong magnetic order, or give one to a crystal that really has none."], "structure": {"cell": {"a": 4.999, "c": 13.476}, "sites": [["Ni", "3a", 0, 0, 0], ["Ni", "3a", 0, 0, 0.4916], ["Fe", "3a", 0, 0, 0.2058], ["As", "3a", 0, 0, 0.6962], ["O", "9b", 0.0045, 0.3729, 0.4297], ["O", "9b", 0.0498, 0.6813, 0.2712]], "relaxed_in": "r²SCAN+U (U = 2.4 eV on Ni and 2.5 eV on Fe)", "before_relaxation": {"source": "a calculated one from the Alexandria database", "space_group": "R3", "cell": {"a": 5.062, "c": 13.579}, "sites": [["Ni", "3a", 0, 0, 0], ["Ni", "3a", 0, 0, 0.4932], ["Fe", "3a", 0, 0, 0.2059], ["As", "3a", 0, 0, 0.6977], ["O", "9b", 0.0015, 0.3718, 0.4322], ["O", "9b", 0.051, 0.6829, 0.2726]]}}, "values": {"formation_energy_eV_per_atom": -1.425, "energy_above_hull_meV_per_atom": 53, "band_gap_eV": 2.13, "gap_is_direct": true, "least_direct_gap_eV": 2.13, "density_g_per_cm3": 5.88, "volume_Å3_per_atom": 9.72, "magnetic_order": "antiferromagnetic", "kind_of_order_is_decided_in_this_method": true, "net_moment_μB_per_formula_unit": 0.0, "dimensions_of_bonding": 3, "is_polar": true, "nearest_neighbours_Å": {"As–O": 1.81, "Fe–O": 1.94, "Ni–O": 2.02}, "neighbours": {"Ni1": "6 O (3 at 2.02 and 3 at 2.06 Å) [NiO₆ octahedron, angles 78 to 104°]", "Ni2": "6 O (3 at 2.03 and 3 at 2.11 Å) [NiO₆ octahedron, angles 74 to 104°]", "Fe": "6 O (3 at 1.94 and 3 at 2.18 Å) [FeO₆ octahedron, uneven bonds, angles 79 to 101°]", "As": "6 O (3 at 1.81 and 3 at 1.91 Å) [AsO₆ octahedron, angles 83 to 97°]", "O1": "1 As at 1.81 Å, 2 Ni at 2.03 and 2.06 Å and 1 Fe at 2.18 Å", "O2": "1 As at 1.91 Å, 1 Fe at 1.94 Å and 2 Ni at 2.02 and 2.11 Å"}, "shortest_distances_of_other_pairs_Å": {"Ni–Fe": 2.77, "Ni–Ni": 3.59}, "lowest_mixture_of_other_formulas": [{"formula": "Ni3(AsO4)2", "space_group": "Cmce", "share_of_atoms": 0.65, "formation_energy_eV_per_atom": -1.414, "structure_is_from": "the Materials Project"}, {"formula": "NiFe2O4", "space_group": "Imma", "share_of_atoms": 0.35, "formation_energy_eV_per_atom": -1.598, "structure_is_from": "the Materials Project"}], "energy_above_that_mixture_meV_per_atom": 53}, "notes_on_the_results": {"notes": ["Through its 6 O, Ni1 shares a face with 1 Fe, edges with 3 As, and corners with 6 Ni (Ni–O–Ni 123 to 129°) and 3 Fe. Through its 6 O, Ni2 shares a face with 1 As, edges with 3 Fe, and corners with 6 Ni (Ni–O–Ni 123 to 129°) and 3 As. Through its 6 O, Fe shares a face with 1 Ni, edges with 3 Ni, and corners with 3 Ni and 6 As. Through its 6 O, As shares a face with 1 Ni, edges with 3 Ni, and corners with 3 Ni and 6 Fe.", "Occupations of the d shells' natural orbitals, out of 1 for each spin, with U = 2.5 eV on Fe and 2.4 eV on Ni: Ni1, majority 1.00 × 2, 0.99 × 3 and minority 0.99 × 3, 0.16 × 2; Ni2, majority 1.00 × 3, 0.99 × 2 and minority 0.99 × 3, 0.15 × 2; Fe, majority 1.00 × 3, 0.99 × 2 and minority 0.25 × 2, 0.10 × 3."]}, "run_times": {"relaxation_and_ground_state": ["The learned potential PET-OMat, first guess at the structure, which DFT may not use (10 atoms): 10 s on 4 vCPUs (AMD EPYC).", "r²SCAN+U single point, 20 runs: from 7 s (10 atoms, 4×4×4 k-mesh, light settings) to 26 s (10 atoms, 432 k-points, spin-polarised) on 4 vCPUs (AMD EPYC), summing to 5.0 min.", "r²SCAN+U single point (20 atoms, 242 k-points, spin-polarised): 17 s on 16 vCPUs (AMD EPYC).", "r²SCAN+U relaxation, 2 runs (spin-polarised): 10 s (20 atoms, 49 k-points, 6 steps) and 13 s (10 atoms, 98 k-points, 7 steps) on 16 vCPUs (AMD EPYC).", "r²SCAN+U single point with band energies, 3 runs (20 atoms, 242 k-points, spin-polarised): from 18 s (bands at 15 k-points) to 29 s (bands at 70 k-points) on 16 vCPUs (AMD EPYC), summing to 68 s.", "Together these used 49 vCPU-minutes."]}}